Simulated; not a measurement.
{"formula": "Ti8MnGa2", "space_group": "Immm", "property": "altermagnetism and spin splitting", "method": {"name": "r²SCAN", "program": "dft", "known_error": "Its classing of a given order agreed with a second analysis for all 137 antiferromagnets in our tests, so it is as sure as the calculated order and structure."}, "notes": ["The remaining notes are on the crystal's structure and ground state.", "r²SCAN can give a metal moments that are too large, or that the real one lacks, and can choose the wrong order."], "caution": "The crystal's structure or ground state is in some doubt; see the notes after the results.", "values": {"is_altermagnet": false, "largest_spin_moment_within_a_sphere_μB": 1.26}, "structure": {"cell": {"a": 4.562, "b": 6.015, "c": 13.001}, "sites": [["Ti", "4g", 0, 0.2621, 0], ["Ti", "4i", 0, 0, 0.1775], ["Ti", "8l", 0, 0.2339, 0.3685], ["Mn", "2b", 0, 0.5, 0.5], ["Ga", "4j", 0.5, 0, 0.3128]], "relaxed_in": "r²SCAN", "starting_structure": "a calculated one from the Alexandria database"}, "ground_state": {"method": "r²SCAN", "program": "dft", "energy_above_hull_meV_per_atom": 38, "magnetic_order": "antiferromagnetic"}, "notes_on_the_results": {"notes": ["In the calculated order, spins are opposed in all of the Mn–Ti1 pairs at 2.77 Å and in none of the Ti1–Ti2 pairs at 2.79 Å. An element's sites are numbered as they come in the structure. The real crystal's pattern can be another.", "It isn't an altermagnet, since a translation takes one spin's atoms to the other's, which makes the two spins' bands the same at every k-point. None of the orders that were searched is one.", "The remaining notes are on the crystal's structure and ground state.", "In its magnetic order, a distortion shifts atoms by up to 0.03 Å, which is averaged out in the structure that is given."]}}